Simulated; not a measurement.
{"formula": "NaTlBeCl4", "space_group": "P2_1/m", "property": "refractive index and optical absorption", "method": {"name": "r²SCAN+rVV10 by independent particles, moved to HSE06's gap, without excitons, local fields, phonons or spin–orbit coupling", "program": "dft", "known_error": "In our tests on 54 crystals with direct gaps over 1.2 eV, it missed the refractive index measured below the gap by 3% on average, while Abbe numbers were about a quarter too high, and absorption near the edge was often only half the measured."}, "notes": ["If p, d or f levels of Tl form a band edge, spin–orbit coupling mixes them, which can brighten a weak or forbidden transition, though not one that parity forbids.", "The onsets share the error of HSE06's gap. In our tests on ten halides of Tl or Pb, HSE06 without spin–orbit coupling missed the measured gap by 0.3 eV on average, either way.", "In our tests on five halides of Tl or Pb, HSE06's gap with the coupling was 0.4 to 1.0 eV narrower than the measured one.", "The remaining notes are on the crystal's structure and ground state.", "Without spin–orbit coupling, the gap in r²SCAN+rVV10 of a halide of Tl or Pb is typically about 10% too narrow.", "With spin–orbit coupling a gap in r²SCAN+rVV10 is usually too narrow, so it needn't be nearer the real one than the gap without."], "caution": "Some of these results are doubtful; see the notes after them.", "values": {"refractive_index_at_long_wavelengths": 1.8, "electronic_permittivity": 3.24, "refractive_index_at_589_nm": 1.83, "refractive_index_at_589_nm_by_polarisation": {"at 8° from a": 1.81, "along b": 1.83, "nearly perpendicular to the ab plane": 1.86}, "birefringence_at_long_wavelengths": 0.046, "birefringence_at_589_nm": 0.051, "abbe_number": 35, "onset_of_direct_absorption_at_1_per_μm_eV": 5.88, "onset_above_band_gap_eV": 0.47, "onset_of_direct_absorption_at_10_per_μm_eV": 6.03, "direct_absorption_at_589_nm_per_μm": 0, "efficiency_of_an_ideal_solar_cell_0.5_μm_thick_by_direct_absorption_percent": 0.0}, "structure": {"cell": {"a": 6.234, "b": 6.651, "c": 8.513, "beta": 109.52}, "sites": [["Na", "2e", 0.2226, 0.25, 0.0484], ["Tl", "2e", 0.2766, 0.25, 0.5754], ["Be", "2e", 0.7968, 0.25, 0.187], ["Cl", "2e", 0.5958, 0.25, 0.9466], ["Cl", "2e", 0.6131, 0.25, 0.3438], ["Cl", "4f", -0.0047, 0.5062, 0.7693]], "relaxed_in": "r²SCAN+rVV10", "starting_structure": "a calculated one from the Alexandria database"}, "ground_state": {"method": "r²SCAN+rVV10", "program": "dft", "energy_above_hull_meV_per_atom": 7, "magnetic_order": "none"}, "notes_on_the_results": {"notes": ["Every transition is moved up by 0.69 eV, which makes the least direct gap 5.82 eV, as in HSE06. The band gap in HSE06 is 5.41 eV, and without phonons nothing is absorbed between the two.", "The transition across r²SCAN+rVV10's least direct gap, at Γ, is forbidden or nearly so: its Kane energy 2|p|²/m is under 0.01 eV. The first transition at that point whose mean Kane energy is 1 eV or more lies 0.98 eV higher.", "The polarisations' onsets lie close together: their spread, from where one reaches 1 per μm to where all do, is 0.05 eV.", "Up to 13 eV, the mean ε₂, smoothed by 0.1 eV, has peaks of 5.8 at 7.1 eV and 4.3 at 10.9 eV.", "Spin–orbit coupling, which is left out, narrows the least direct gap by 0.55 eV, and may move the onsets by as much."]}, "run_times": {"this_property": ["HSE06 single point with band energies (14 atoms, 3×3×3 k-mesh, bands at 10 k-points): 18 s on 16 vCPUs (AMD EPYC).", "r²SCAN+rVV10 single point with independent-particle optics (14 atoms, 60 k-points, 114 bands, k·p interpolation between the k-points): 2.2 min on 4 vCPUs (Intel Xeon).", "r²SCAN+rVV10 single point with independent-particle optics (14 atoms, 60 k-points, 1 k-point for the optics, 36 empty bands): 55 s on 4 vCPUs (Intel Xeon).", "Together these used 17 vCPU-minutes."]}}